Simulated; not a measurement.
{"formula": "C8H9CoNO6", "space_group": "P-1", "property": "surface energy and band edges", "of": {"face": "(1 0 0)", "termination": "H (out of CH), with O at 0.73 Å, H at 0.86 Å, H at 1.56 Å, O at 1.72 Å, H at 1.89 Å, HN at 2.33 Å, O at 2.52 Å, CoH at 2.68 Å, C (out of CH) at 2.92 Å and HO at 3.06 Å beneath it as cut"}, "method": {"name": "r²SCAN+rVV10 on a slab, with HSE06 for the band edges that are marked so", "program": "dft", "known_error": "Magnets with a gap are untested, and on ten faces of other crystals ionisation energies were on average 0.8 eV too low in r²SCAN and 0.4 eV off in HSE06, and up to 1.7 and 1.1 too low."}, "notes": ["The slab was started in the crystal's magnetic order, and no other was tried at the face.", "The band edges are the crystal's own, and leave out the face's states in the gap.", "Layers, chains or molecules can stay where the learned potential left them, with forces under the limit, so the outer atoms' moves are unsure.", "The moments are sizes, for each element's outermost atoms, however deep those lie. Each is within a sphere whose radius is about 0.4 of its atom's shortest bond, so a change in that bond at the face changes the value by that alone.", "The cut isn't flat, but goes round some atoms.", "The cut breaks only hydrogen bonds, 10.8 H···O (1.77 to 2.26 Å) per nm², for the two new faces together.", "The slab's atoms weren't shaken in DFT, so any distortion that orders the orbitals at the face may have been missed. In our tests with a U on six faces whose ions have a choice of orbitals, shaking lowered two surface energies, by 12 and 23%.", "The slab is bare and stoichiometric. A learned potential (PET-OMat) chose its cut and starting positions, from which r²SCAN+rVV10 relaxed it, with its middle held. A reconstruction may have been missed.", "The remaining notes are on the crystal's structure and ground state.", "Without a U, the gap in r²SCAN+rVV10 of a compound with moments on an open d shell can be several times too narrow.", "r²SCAN+rVV10 can choose the wrong magnetic order, or give one to a crystal that really has none."], "caution": "Some of these results are doubtful; see the notes after them.", "structure": {"cell": {"a": 6.436, "b": 7.943, "c": 10.179, "alpha": 113.31, "beta": 101.12, "gamma": 98.96}, "sites": [["N", "2i", 0.1351, 0.4538, 0.2024], ["H", "2i", 0.0149, 0.4071, 0.1046], ["H", "2i", 0.0686, 0.419, 0.2744], ["H", "2i", 0.1002, 0.2792, 0.5818], ["H", "2i", 0.1461, 0.1066, 0.3855], ["H", "2i", 0.1941, 0.8409, 0.8834], ["H", "2i", 0.2403, 0.2414, 0.7078], ["H", "2i", 0.266, 0.3482, 0.9546], ["H", "2i", 0.4027, 0.1249, 0.4352], ["H", "2i", 0.3978, 0.3824, 0.3942], ["Co", "2i", 0.2023, 0.7587, 0.3046], ["C", "2i", 0.2383, 0.7468, 0.6047], ["C", "2i", 0.3094, 0.3691, 0.1761], ["C", "2i", 0.331, 0.7797, 0.8657], ["C", "2i", 0.3788, 0.7721, 0.1108], ["C", "2i", 0.3622, 0.3231, 0.0417], ["C", "2i", 0.3832, 0.733, 0.7316], ["C", "2i", 0.4369, 0.3412, 0.2888], ["C", "2i", 0.4559, 0.7485, 0.9778], ["O", "2i", 0.0413, 0.7428, 0.6009], ["O", "2i", 0.1213, 0.2979, 0.6849], ["O", "2i", 0.1733, 0.7483, 0.0953], ["O", "2i", 0.2553, 0.0464, 0.415], ["O", "2i", 0.3253, 0.7538, 0.5038], ["O", "2i", 0.5051, 0.8034, 0.2341]], "relaxed_in": "r²SCAN+rVV10", "starting_structure": "a measured one from the Crystallography Open Database", "slab": {"atoms": 150, "thickness_A": 18.3, "surface_cell": {"a": 7.94, "b": 10.18, "gamma": 113.3}}}, "values": {"surface_energy_J_per_m2": 0.29, "ionisation_energy_eV": 4.69, "electron_affinity_eV": 2.87, "ionisation_energy_hse06_eV": 5.84, "electron_affinity_hse06_eV": 2.12, "gap_at_face_eV": 1.69, "empty_surface_states_below_conduction_bottom_eV": 0.13, "tensile_surface_stress_averaged_over_directions_N_per_m": 0.0, "outer_atoms_move_out_from_slab_middle_A": {"H": -0.51}, "moment_within_spheres_of_topmost_atoms_μB": {"Co": 2.54}, "their_moment_within_spheres_in_the_crystal_μB": {"Co": 2.56}}, "ground_state": {"method": "r²SCAN+rVV10", "program": "dft", "energy_above_hull_meV_per_atom": 127, "magnetic_order": "antiferromagnetic"}, "notes_on_the_results": {"notes": ["Relaxing moves H atoms by up to 1.1 Å, so the values are of a face that has rearranged, and may no longer end as it was cut."]}, "run_times": {"this_property": ["The learned potential PET-OMat, first guess at the structure, which DFT may not use (50 atoms): 23 s on 4 vCPUs (AMD EPYC).", "The learned potential PET-OMat, screening and relaxations of candidate slabs, 6 runs: from 6 s (at most 96 atoms) to 23 min (at most 200 atoms, 14 faces) on 16 vCPUs, summing to 34 min.", "r²SCAN+rVV10 relaxation in a fixed cell, 8 runs (spin-polarised, cell with vacuum): from 61 s (100 atoms, 6 k-points, 9 steps) to 6.5 min (100 atoms, 6 k-points, 21 steps) on 16 vCPUs, summing to 29 min.", "r²SCAN+rVV10 single point, 15 runs (spin-polarised): from 16 s (50 atoms, 24 k-points) to 9.4 min (250 atoms, 4 k-points, cell with vacuum) on 16 vCPUs, summing to 35 min.", "r²SCAN+rVV10 single point with band energies, 5 runs (spin-polarised): from 29 s (50 atoms, 18 k-points, bands at 1 k-point) to 7.3 min (150 atoms, 8 k-points, bands at 17 k-points, cell with vacuum) on 16 vCPUs, summing to 19 min.", "HSE06 single point with band energies, 2 runs (50 atoms, 18 k-points, spin-polarised): 2.5 min (bands at 4 k-points) and 2.9 min (bands at 1 k-point) on 16 vCPUs (Intel Xeon).", "HSE06 single point, 4 runs (4 k-points, spin-polarised, cell with vacuum): from 2.7 min (100 atoms) to 20 min (150 atoms) on 16 vCPUs, summing to 33 min.", "Together these used 41 vCPU-hours.", "These runs were for 4 cuts of its faces together."]}}